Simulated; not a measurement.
{"formula": "Nb2NiSn", "space_group": "P4/mmm", "property": "plasma frequency and Fermi velocity", "method": {"name": "r²SCAN", "program": "The DFT code and BoltzTraP2 26.3.1", "known_error": "In our tests on 28 metals, its plasma frequencies missed the measured ones by 13% in the median and were mostly too high, most of all in the magnets Fe and FeSn, at 1.7 and 2.6 times the measured."}, "notes": ["BoltzTraP2 interpolated the bands from 273 irreducible k-points. The sums over the Fermi surface are at 300 K, without spin–orbit coupling. The plasma frequency is Drude's, unscreened. All electrons are taken to have one mean free path λ, which isn't calculated. Correlations that make electrons heavier are left out."], "values": {"plasma_frequency_eV": 4.61, "rms_fermi_velocity_1e5_m_per_s": 3.85, "resistivity_times_mean_free_path_1e-16_ohm_m2": 9.94, "lowest_plasma_frequency_eV": 3.39, "highest_plasma_frequency_eV": 5.12, "resistivity_times_mean_free_path_along_best_axis_1e-16_ohm_m2": 8.06, "resistivity_times_mean_free_path_along_worst_axis_1e-16_ohm_m2": 18.6}, "structure": {"cell": {"a": 3.899, "c": 4.391}, "sites": [["Nb", "2e", 0, 0.5, 0.5], ["Ni", "1a", 0, 0, 0], ["Sn", "1c", 0.5, 0.5, 0]], "relaxed_in": "r²SCAN", "starting_structure": "a calculated one from the Alexandria database"}, "ground_state": {"method": "r²SCAN", "program": "dft", "energy_above_hull_meV_per_atom": 111, "magnetic_order": "none"}, "notes_on_the_results": {"notes": ["The plasma frequency is 5.12 eV in the ab plane and 3.39 along c, with a root mean square of 4.61. On their own k-mesh, these sums have 0.92 states per eV and atom at the Fermi level.", "The resistivity times λ is 8.06 × 10⁻¹⁶ Ω m² in the ab plane and 18.6 along c, with a harmonic mean of 9.94."]}, "run_times": {"this_property": ["r²SCAN single point with band energies, 3 runs (4 atoms, 600 k-points): from 8 s (bands at 112 k-points) to 10 s (bands at 320 k-points) on 4 vCPUs (AMD EPYC), summing to 28 s.", "BoltzTraP2, band interpolation and Boltzmann transport, 2 runs (4 atoms, 5 bands): 6 s (112 irreducible k-points) and 7 s (273 irreducible k-points) on 4 vCPUs (AMD EPYC).", "Together these used 2.7 vCPU-minutes."]}}